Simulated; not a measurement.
{"formula": "Sc4Rh5Cu", "space_group": "P4/mmm", "property": "relaxed structure and formation energy", "method": {"name": "r²SCAN", "program": "dft", "known_error": "On alloys and other crystals with few anions or none in our tests, it missed measured formation enthalpies by 0.05 eV per atom and volumes by 1.5% on average. Its competing phases and elements may have used any of our builds. Put on one zero, their energies agreed within 0.13 meV per atom in nine of ten, but about one magnetic run in fifty ended in another state."}, "notes": ["A learned potential took the relaxation's first steps, and DFT finished it. No distortion of lower symmetry was looked for, except any that an order of spins or orbitals brings, so the crystal may be unstable against one.", "The hull is built from a list of measured and predicted phases of these elements, in the same method. Most of those were relaxed by a learned potential and then loosely by DFT, which in a few left the potential's cell as it was.", "In our tests the cohesive energies of 22 transition metals missed by 0.4 eV per atom on average, and a compound carries its elements' errors in proportion.", "The states at the Fermi level are averaged over about 0.1 eV.", "A label such as Sc1 counts that element's sites, in the structure's order.", "The formation energy is relative to hcp Sc (ferromagnetic in r²SCAN, unlike the real metal; the moments lower that metal by about 40 meV per Sc atom), fcc Rh and fcc Cu.", "Our list of phases has no other structure of this formula, so none was compared."], "values": {"formation_energy_eV_per_atom": -0.862, "energy_above_hull_meV_per_atom": 26, "cohesive_energy_eV_per_atom": 5.58, "band_gap_eV": 0.0, "states_at_fermi_level_per_eV_per_atom": 0.39, "unenhanced_sommerfeld_coefficient_mJ_per_K2_per_mol_of_atoms": 0.93, "density_g_per_cm3": 8.01, "volume_Å3_per_atom": 15.71, "magnetic_order": "none", "dimensions_of_bonding": 3, "is_polar": false, "nearest_neighbours_Å": {"Rh–Cu": 2.63, "Sc–Rh": 2.7}, "neighbours": {"Sc1": "8 Rh (4 at 2.75 and 4 at 2.78 Å) and 6 Sc (4 at 3.19, 1 at 3.25 and 1 at 3.26 Å)", "Sc2": "8 Rh (4 at 2.70 and 4 at 2.82 Å), 1 Cu at 2.83 Å and 5 Sc (4 at 3.19 and 1 at 3.26 Å)", "Rh1": "8 Sc at 2.78 Å and 6 Rh at 3.19 Å", "Rh2": "8 Sc (4 at 2.75 and 4 at 2.82 Å) and 6 Rh (1 at 3.16 and 5 at 3.19 Å)", "Rh3": "4 Cu at 2.63 Å, 4 Sc at 2.70 Å and 6 Rh (1 at 2.71, 1 at 3.16 and 4 at 3.19 Å)", "Cu": "8 Rh at 2.63 Å and 2 Sc at 2.83 Å"}, "shortest_distances_of_other_pairs_Å": {"Cu–Cu": 3.19}, "lowest_mixture_of_other_formulas": [{"formula": "Sc5Rh6Cu", "space_group": "Immm", "share_of_atoms": 0.6, "formation_energy_eV_per_atom": -0.919, "structure_is_by_analogy": true}, {"formula": "Sc3Rh4Cu", "space_group": "R-3m", "share_of_atoms": 0.4, "formation_energy_eV_per_atom": -0.841, "structure_is_from": "Alexandria"}], "energy_above_that_mixture_meV_per_atom": 26}, "structure": {"cell": {"a": 3.192, "c": 15.42}, "sites": [["Sc", "2g", 0, 0, 0.1054], ["Sc", "2g", 0, 0, 0.3166], ["Rh", "1c", 0.5, 0.5, 0], ["Rh", "2h", 0.5, 0.5, 0.2071], ["Rh", "2h", 0.5, 0.5, 0.4121], ["Cu", "1b", 0, 0, 0.5]], "relaxed_in": "r²SCAN", "before_relaxation": {"source": "a calculated one from the Alexandria database", "space_group": "P4/mmm", "cell": {"a": 3.218, "c": 15.58}, "sites": [["Sc", "2g", 0, 0, 0.1051], ["Sc", "2g", 0, 0, 0.3162], ["Rh", "1c", 0.5, 0.5, 0], ["Rh", "2h", 0.5, 0.5, 0.2066], ["Rh", "2h", 0.5, 0.5, 0.4111], ["Cu", "1b", 0, 0, 0.5]]}}, "notes_on_the_results": {"notes": ["No lower state came from starting with parallel or opposed spins."]}, "run_times": {"relaxation_and_ground_state": ["The learned potential PET-MAD, first guess at the structure, which DFT may not use (10 atoms): 11 s on 4 vCPUs (AMD EPYC).", "r²SCAN single point, 7 runs (10 atoms): from 10 s (256 k-points, light settings) to 25 s (256 k-points, spin-polarised, light settings) on 4 vCPUs (AMD EPYC), summing to 2.1 min.", "r²SCAN single point, 4 runs (20 atoms, 128 k-points, spin-polarised, light settings): 13 to 18 s each on 16 vCPUs (AMD EPYC), summing to 57 s.", "r²SCAN relaxation (10 atoms, 256 k-points, 5 steps): 23 s on 4 vCPUs (AMD EPYC).", "r²SCAN single point with band energies (10 atoms, 288 k-points, bands at 162 k-points): 11 s on 16 vCPUs (AMD EPYC).", "Together these used 29 vCPU-minutes."]}}